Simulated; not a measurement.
{"series": "H₂O splitting across the bonds of amorphous silicon oxycarbide with 9% C and no H", "what_changes": "the bond", "about": "These values are gathered from the members' own records, and the series may have further members that aren't given here. A pair of members is compared in the methods that have both. The methods disagree on it if two put it in opposite orders, each by more than any stated margin, and it's otherwise too close to tell if one is within that margin. Signs are counted likewise. A percentage is null where the mean size is within the margin. Agreement between methods doesn't show that they're right.", "quantities": [{"quantity": "the lowest top over the free gas, in eV", "methods_and_checks": ["Plane-wave PAW DFT in VASP 6.6.1, at Γ, in periodic amorphous cells with no surface, which a learned potential quenched or annealed and DFT relaxed. The learned potential PET-MAD searched the bonds, and r²SCAN+rVV10 repeated a few. The other methods are single points at its structures. A molecule H–Y splits across a bond M–X, to give M–Y and X–H. It reacts, with no second one to help it, and energies have no zero-point term. A top is a path's highest saddle, and its barrier counts from the lowest minimum found before it, inside the film. A lowest value is among the few bonds that DFT repeated, and a typical one is a mean over about three near the potential's median. Energies over the free gas include the strain of making room in a cell of fixed volume, which a surface would spare, and which can outweigh the bonds' own energies in a dense film or for a large molecule. At a metal, Y usually ends among several cations, of which M is only one and needn't be the nearest, so a film's different bonds can give much the same products. In a silicate X may have no second Si, so that the reaction there cuts no bridge between two Si. These reactions missed our thin check against measurements: the lowest energies of reaction were about 1.1 eV (530%) too low, the measured ones lay between our lowest and typical ones, and one of three orders was wrong. In small molecules all four functionals put such tops about 0.2 eV (15%) under CCSD(T)'s, so their agreement doesn't bound the error. A typical value is also unsure by about 0.2 eV (11 to 27%), from the choice of bonds. In films with a metal, a harder search moved values by up to 0.4 eV (about half their size), and a large molecule's typical ones by far more."], "members": [{"member": "Si–C", "r²SCAN+rVV10": 0.3, "r²SCAN": 0.52, "rev-vdW-DF2": 0.41, "PBE0-D3(BJ)": 0.4}, {"member": "Si–O", "r²SCAN+rVV10": -0.21, "r²SCAN": -0.01, "rev-vdW-DF2": -0.04, "PBE0-D3(BJ)": -0.15}], "agreement": {"margin": 0.1, "all methods": {"on_each_member's_sign": {"agree": 1, "disagree": 0, "too_close_to_tell": 1}, "on_each_pair's_order": {"agree": 1, "disagree": 0}}, "r²SCAN against r²SCAN+rVV10": {"on_each_member's_sign": {"agree": 1, "disagree": 0, "too_close_to_tell": 1}, "on_each_pair's_order": {"agree": 1, "disagree": 0}, "mean_difference": 0.21, "mean_absolute_difference_as_percent_of_the_mean_size": 82.4, "mean_absolute_difference_in_changes_between_members_as_percent_of_their_mean_size": 3.9}, "rev-vdW-DF2 against r²SCAN+rVV10": {"on_each_member's_sign": {"agree": 1, "disagree": 0, "too_close_to_tell": 1}, "on_each_pair's_order": {"agree": 1, "disagree": 0}, "mean_difference": 0.14, "mean_absolute_difference_as_percent_of_the_mean_size": 54.9, "mean_absolute_difference_in_changes_between_members_as_percent_of_their_mean_size": 11.8}, "PBE0-D3(BJ) against r²SCAN+rVV10": {"on_each_member's_sign": {"agree": 2, "disagree": 0}, "on_each_pair's_order": {"agree": 1, "disagree": 0}, "mean_difference": 0.08, "mean_absolute_difference_as_percent_of_the_mean_size": 31.4, "mean_absolute_difference_in_changes_between_members_as_percent_of_their_mean_size": 7.8}}}, {"quantity": "the barrier at the bond with the lowest top, in eV", "methods_and_checks": ["Plane-wave PAW DFT in VASP 6.6.1, at Γ, in periodic amorphous cells with no surface, which a learned potential quenched or annealed and DFT relaxed. The learned potential PET-MAD searched the bonds, and r²SCAN+rVV10 repeated a few. The other methods are single points at its structures. A molecule H–Y splits across a bond M–X, to give M–Y and X–H. It reacts, with no second one to help it, and energies have no zero-point term. A top is a path's highest saddle, and its barrier counts from the lowest minimum found before it, inside the film. A lowest value is among the few bonds that DFT repeated, and a typical one is a mean over about three near the potential's median. Energies over the free gas include the strain of making room in a cell of fixed volume, which a surface would spare, and which can outweigh the bonds' own energies in a dense film or for a large molecule. At a metal, Y usually ends among several cations, of which M is only one and needn't be the nearest, so a film's different bonds can give much the same products. In a silicate X may have no second Si, so that the reaction there cuts no bridge between two Si. These reactions missed our thin check against measurements: the lowest energies of reaction were about 1.1 eV (530%) too low, the measured ones lay between our lowest and typical ones, and one of three orders was wrong. In small molecules all four functionals put such tops about 0.2 eV (15%) under CCSD(T)'s, so their agreement doesn't bound the error. A typical value is also unsure by about 0.2 eV (11 to 27%), from the choice of bonds. In films with a metal, a harder search moved values by up to 0.4 eV (about half their size), and a large molecule's typical ones by far more."], "members": [{"member": "Si–C", "r²SCAN+rVV10": 0.74, "r²SCAN": 0.77, "rev-vdW-DF2": 0.8, "PBE0-D3(BJ)": 0.76}, {"member": "Si–O", "r²SCAN+rVV10": 0.34, "r²SCAN": 0.36, "rev-vdW-DF2": 0.46, "PBE0-D3(BJ)": 0.33}], "agreement": {"margin": 0.1, "all methods": {"on_each_member's_sign": {"agree": 2, "disagree": 0}, "on_each_pair's_order": {"agree": 1, "disagree": 0}}, "r²SCAN against r²SCAN+rVV10": {"on_each_member's_sign": {"agree": 2, "disagree": 0}, "on_each_pair's_order": {"agree": 1, "disagree": 0}, "mean_difference": 0.025, "mean_absolute_difference_as_percent_of_the_mean_size": 4.6, "mean_absolute_difference_in_changes_between_members_as_percent_of_their_mean_size": 2.5}, "rev-vdW-DF2 against r²SCAN+rVV10": {"on_each_member's_sign": {"agree": 2, "disagree": 0}, "on_each_pair's_order": {"agree": 1, "disagree": 0}, "mean_difference": 0.09, "mean_absolute_difference_as_percent_of_the_mean_size": 16.7, "mean_absolute_difference_in_changes_between_members_as_percent_of_their_mean_size": 15.0}, "PBE0-D3(BJ) against r²SCAN+rVV10": {"on_each_member's_sign": {"agree": 2, "disagree": 0}, "on_each_pair's_order": {"agree": 1, "disagree": 0}, "mean_difference": 0.005, "mean_absolute_difference_as_percent_of_the_mean_size": 2.8, "mean_absolute_difference_in_changes_between_members_as_percent_of_their_mean_size": 7.5}}}, {"quantity": "the lowest energy of reaction, in eV", "methods_and_checks": ["Plane-wave PAW DFT in VASP 6.6.1, at Γ, in periodic amorphous cells with no surface, which a learned potential quenched or annealed and DFT relaxed. The learned potential PET-MAD searched the bonds, and r²SCAN+rVV10 repeated a few. The other methods are single points at its structures. A molecule H–Y splits across a bond M–X, to give M–Y and X–H. It reacts, with no second one to help it, and energies have no zero-point term. A top is a path's highest saddle, and its barrier counts from the lowest minimum found before it, inside the film. A lowest value is among the few bonds that DFT repeated, and a typical one is a mean over about three near the potential's median. Energies over the free gas include the strain of making room in a cell of fixed volume, which a surface would spare, and which can outweigh the bonds' own energies in a dense film or for a large molecule. At a metal, Y usually ends among several cations, of which M is only one and needn't be the nearest, so a film's different bonds can give much the same products. In a silicate X may have no second Si, so that the reaction there cuts no bridge between two Si. These reactions missed our thin check against measurements: the lowest energies of reaction were about 1.1 eV (530%) too low, the measured ones lay between our lowest and typical ones, and one of three orders was wrong. In small molecules all four functionals put such tops about 0.2 eV (15%) under CCSD(T)'s, so their agreement doesn't bound the error. A typical value is also unsure by about 0.2 eV (11 to 27%), from the choice of bonds. In films with a metal, a harder search moved values by up to 0.4 eV (about half their size), and a large molecule's typical ones by far more."], "members": [{"member": "Si–C", "r²SCAN+rVV10": -2.11, "r²SCAN": -1.92, "rev-vdW-DF2": -1.7, "PBE0-D3(BJ)": -2.01}, {"member": "Si–O", "r²SCAN+rVV10": -1.63, "r²SCAN": -1.48, "rev-vdW-DF2": -1.18, "PBE0-D3(BJ)": -1.7}], "agreement": {"margin": 0.1, "all methods": {"on_each_member's_sign": {"agree": 2, "disagree": 0}, "on_each_pair's_order": {"agree": 1, "disagree": 0}}, "r²SCAN against r²SCAN+rVV10": {"on_each_member's_sign": {"agree": 2, "disagree": 0}, "on_each_pair's_order": {"agree": 1, "disagree": 0}, "mean_difference": 0.17, "mean_absolute_difference_as_percent_of_the_mean_size": 9.1, "mean_absolute_difference_in_changes_between_members_as_percent_of_their_mean_size": 8.3}, "rev-vdW-DF2 against r²SCAN+rVV10": {"on_each_member's_sign": {"agree": 2, "disagree": 0}, "on_each_pair's_order": {"agree": 1, "disagree": 0}, "mean_difference": 0.43, "mean_absolute_difference_as_percent_of_the_mean_size": 23.0, "mean_absolute_difference_in_changes_between_members_as_percent_of_their_mean_size": 8.3}, "PBE0-D3(BJ) against r²SCAN+rVV10": {"on_each_member's_sign": {"agree": 2, "disagree": 0}, "on_each_pair's_order": {"agree": 1, "disagree": 0}, "mean_difference": 0.015, "mean_absolute_difference_as_percent_of_the_mean_size": 4.5, "mean_absolute_difference_in_changes_between_members_as_percent_of_their_mean_size": 35.4}}}, {"quantity": "a typical top over the free gas, in eV", "methods_and_checks": ["Plane-wave PAW DFT in VASP 6.6.1, at Γ, in periodic amorphous cells with no surface, which a learned potential quenched or annealed and DFT relaxed. The learned potential PET-MAD searched the bonds, and r²SCAN+rVV10 repeated a few. The other methods are single points at its structures. A molecule H–Y splits across a bond M–X, to give M–Y and X–H. It reacts, with no second one to help it, and energies have no zero-point term. A top is a path's highest saddle, and its barrier counts from the lowest minimum found before it, inside the film. A lowest value is among the few bonds that DFT repeated, and a typical one is a mean over about three near the potential's median. Energies over the free gas include the strain of making room in a cell of fixed volume, which a surface would spare, and which can outweigh the bonds' own energies in a dense film or for a large molecule. At a metal, Y usually ends among several cations, of which M is only one and needn't be the nearest, so a film's different bonds can give much the same products. In a silicate X may have no second Si, so that the reaction there cuts no bridge between two Si. These reactions missed our thin check against measurements: the lowest energies of reaction were about 1.1 eV (530%) too low, the measured ones lay between our lowest and typical ones, and one of three orders was wrong. In small molecules all four functionals put such tops about 0.2 eV (15%) under CCSD(T)'s, so their agreement doesn't bound the error. A typical value is also unsure by about 0.2 eV (11 to 27%), from the choice of bonds. In films with a metal, a harder search moved values by up to 0.4 eV (about half their size), and a large molecule's typical ones by far more."], "members": [{"member": "Si–C", "note": "It's over 3 bonds.", "r²SCAN+rVV10": 2.34, "r²SCAN": 2.58, "rev-vdW-DF2": 2.42, "PBE0-D3(BJ)": 2.51}, {"member": "Si–O", "note": "It's over 3 bonds. M and X stay bonded at 2 of them.", "r²SCAN+rVV10": 1.48, "r²SCAN": 1.71, "rev-vdW-DF2": 1.5, "PBE0-D3(BJ)": 1.6}], "agreement": {"margin": 0.1, "all methods": {"on_each_member's_sign": {"agree": 2, "disagree": 0}, "on_each_pair's_order": {"agree": 1, "disagree": 0}}, "r²SCAN against r²SCAN+rVV10": {"on_each_member's_sign": {"agree": 2, "disagree": 0}, "on_each_pair's_order": {"agree": 1, "disagree": 0}, "mean_difference": 0.235, "mean_absolute_difference_as_percent_of_the_mean_size": 12.3, "mean_absolute_difference_in_changes_between_members_as_percent_of_their_mean_size": 1.2}, "rev-vdW-DF2 against r²SCAN+rVV10": {"on_each_member's_sign": {"agree": 2, "disagree": 0}, "on_each_pair's_order": {"agree": 1, "disagree": 0}, "mean_difference": 0.05, "mean_absolute_difference_as_percent_of_the_mean_size": 2.6, "mean_absolute_difference_in_changes_between_members_as_percent_of_their_mean_size": 7.0}, "PBE0-D3(BJ) against r²SCAN+rVV10": {"on_each_member's_sign": {"agree": 2, "disagree": 0}, "on_each_pair's_order": {"agree": 1, "disagree": 0}, "mean_difference": 0.145, "mean_absolute_difference_as_percent_of_the_mean_size": 7.6, "mean_absolute_difference_in_changes_between_members_as_percent_of_their_mean_size": 5.8}}}, {"quantity": "a typical barrier, in eV", "methods_and_checks": ["Plane-wave PAW DFT in VASP 6.6.1, at Γ, in periodic amorphous cells with no surface, which a learned potential quenched or annealed and DFT relaxed. The learned potential PET-MAD searched the bonds, and r²SCAN+rVV10 repeated a few. The other methods are single points at its structures. A molecule H–Y splits across a bond M–X, to give M–Y and X–H. It reacts, with no second one to help it, and energies have no zero-point term. A top is a path's highest saddle, and its barrier counts from the lowest minimum found before it, inside the film. A lowest value is among the few bonds that DFT repeated, and a typical one is a mean over about three near the potential's median. Energies over the free gas include the strain of making room in a cell of fixed volume, which a surface would spare, and which can outweigh the bonds' own energies in a dense film or for a large molecule. At a metal, Y usually ends among several cations, of which M is only one and needn't be the nearest, so a film's different bonds can give much the same products. In a silicate X may have no second Si, so that the reaction there cuts no bridge between two Si. These reactions missed our thin check against measurements: the lowest energies of reaction were about 1.1 eV (530%) too low, the measured ones lay between our lowest and typical ones, and one of three orders was wrong. In small molecules all four functionals put such tops about 0.2 eV (15%) under CCSD(T)'s, so their agreement doesn't bound the error. A typical value is also unsure by about 0.2 eV (11 to 27%), from the choice of bonds. In films with a metal, a harder search moved values by up to 0.4 eV (about half their size), and a large molecule's typical ones by far more."], "members": [{"member": "Si–C", "note": "It's over 3 bonds.", "r²SCAN+rVV10": 2.41, "r²SCAN": 2.41, "rev-vdW-DF2": 2.31, "PBE0-D3(BJ)": 2.43}, {"member": "Si–O", "note": "It's over 3 bonds. M and X stay bonded at 2 of them.", "r²SCAN+rVV10": 1.56, "r²SCAN": 1.57, "rev-vdW-DF2": 1.47, "PBE0-D3(BJ)": 1.56}], "agreement": {"margin": 0.1, "all methods": {"on_each_member's_sign": {"agree": 2, "disagree": 0}, "on_each_pair's_order": {"agree": 1, "disagree": 0}}, "r²SCAN against r²SCAN+rVV10": {"on_each_member's_sign": {"agree": 2, "disagree": 0}, "on_each_pair's_order": {"agree": 1, "disagree": 0}, "mean_difference": 0.005, "mean_absolute_difference_as_percent_of_the_mean_size": 0.3, "mean_absolute_difference_in_changes_between_members_as_percent_of_their_mean_size": 1.2}, "rev-vdW-DF2 against r²SCAN+rVV10": {"on_each_member's_sign": {"agree": 2, "disagree": 0}, "on_each_pair's_order": {"agree": 1, "disagree": 0}, "mean_difference": -0.095, "mean_absolute_difference_as_percent_of_the_mean_size": 4.8, "mean_absolute_difference_in_changes_between_members_as_percent_of_their_mean_size": 1.2}, "PBE0-D3(BJ) against r²SCAN+rVV10": {"on_each_member's_sign": {"agree": 2, "disagree": 0}, "on_each_pair's_order": {"agree": 1, "disagree": 0}, "mean_difference": 0.01, "mean_absolute_difference_as_percent_of_the_mean_size": 0.5, "mean_absolute_difference_in_changes_between_members_as_percent_of_their_mean_size": 2.4}}}, {"quantity": "a typical energy of reaction, in eV", "methods_and_checks": ["Plane-wave PAW DFT in VASP 6.6.1, at Γ, in periodic amorphous cells with no surface, which a learned potential quenched or annealed and DFT relaxed. The learned potential PET-MAD searched the bonds, and r²SCAN+rVV10 repeated a few. The other methods are single points at its structures. A molecule H–Y splits across a bond M–X, to give M–Y and X–H. It reacts, with no second one to help it, and energies have no zero-point term. A top is a path's highest saddle, and its barrier counts from the lowest minimum found before it, inside the film. A lowest value is among the few bonds that DFT repeated, and a typical one is a mean over about three near the potential's median. Energies over the free gas include the strain of making room in a cell of fixed volume, which a surface would spare, and which can outweigh the bonds' own energies in a dense film or for a large molecule. At a metal, Y usually ends among several cations, of which M is only one and needn't be the nearest, so a film's different bonds can give much the same products. In a silicate X may have no second Si, so that the reaction there cuts no bridge between two Si. These reactions missed our thin check against measurements: the lowest energies of reaction were about 1.1 eV (530%) too low, the measured ones lay between our lowest and typical ones, and one of three orders was wrong. In small molecules all four functionals put such tops about 0.2 eV (15%) under CCSD(T)'s, so their agreement doesn't bound the error. A typical value is also unsure by about 0.2 eV (11 to 27%), from the choice of bonds. In films with a metal, a harder search moved values by up to 0.4 eV (about half their size), and a large molecule's typical ones by far more."], "members": [{"member": "Si–C", "note": "It's over 3 bonds.", "r²SCAN+rVV10": 0.58, "r²SCAN": 0.81, "rev-vdW-DF2": 0.72, "PBE0-D3(BJ)": 0.74}, {"member": "Si–O", "note": "It's over 3 bonds. M and X stay bonded at 2 of them.", "r²SCAN+rVV10": 0.4, "r²SCAN": 0.61, "rev-vdW-DF2": 0.5, "PBE0-D3(BJ)": 0.47}], "agreement": {"margin": 0.1, "all methods": {"on_each_member's_sign": {"agree": 2, "disagree": 0}, "on_each_pair's_order": {"agree": 1, "disagree": 0}}, "r²SCAN against r²SCAN+rVV10": {"on_each_member's_sign": {"agree": 2, "disagree": 0}, "on_each_pair's_order": {"agree": 1, "disagree": 0}, "mean_difference": 0.22, "mean_absolute_difference_as_percent_of_the_mean_size": 44.9, "mean_absolute_difference_in_changes_between_members_as_percent_of_their_mean_size": 11.1}, "rev-vdW-DF2 against r²SCAN+rVV10": {"on_each_member's_sign": {"agree": 2, "disagree": 0}, "on_each_pair's_order": {"agree": 1, "disagree": 0}, "mean_difference": 0.12, "mean_absolute_difference_as_percent_of_the_mean_size": 24.5, "mean_absolute_difference_in_changes_between_members_as_percent_of_their_mean_size": 22.2}, "PBE0-D3(BJ) against r²SCAN+rVV10": {"on_each_member's_sign": {"agree": 2, "disagree": 0}, "on_each_pair's_order": {"agree": 1, "disagree": 0}, "mean_difference": 0.115, "mean_absolute_difference_as_percent_of_the_mean_size": 23.5, "mean_absolute_difference_in_changes_between_members_as_percent_of_their_mean_size": 50.0}}}]}